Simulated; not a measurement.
{"formula": "Cs2PuO2F4", "space_group": "C2/m", "property": "electric field gradients and quadrupole couplings", "method": {"name": "r²SCAN+U (U = 1 eV on Pu)", "program": "dft", "known_error": "In our tests on 74 crystals, none a known magnet or with a U, 83 quadrupole couplings lay typically 10% from the measured ones, but small ones can be far off, and in four salts with nearly degenerate d orbitals Fe's Mössbauer splittings were mostly 1.6 to 3 times too large."}, "notes": ["The gradients are for atoms at rest. Vzz is the tensor's principal value of largest size. A coupling is the size of eQVzz/h, for the isotope's tabulated quadrupole moment Q (Stone, IAEA, INDC(NDS)-0833, 2021).", "Spin–orbit coupling is left out, which can move the gradients at and beside Pu. In our tests it moved some heavy elements' by next to nothing, and Bi's in Bi₂Se₃ by over half.", "The gradients are those of the magnetic state, whose order, uneven filling of the orbitals or slight distortion can give a site a gradient or an asymmetry that the structure's symmetry forbids. Where it makes a site's atoms differ, the largest is given. An NQR line leaves out the hyperfine field of that order, which would split it.", "The remaining notes are on the crystal's structure and ground state.", "r²SCAN+U can choose the wrong magnetic order, or give one to a crystal that really has none."], "caution": "Some of these results are doubtful; see the notes after them.", "values": {"sites": {"Cs": {"Vzz_1e21_V_per_m2": -3.04, "asymmetry": 0.76, "isotope": "133Cs", "quadrupole_coupling_size_MHz": 0.252, "highest_NQR_line_MHz": 0.051}, "Pu": {"Vzz_1e21_V_per_m2": null}, "O": {"Vzz_1e21_V_per_m2": 4.09, "asymmetry": 0.06, "Vzz_axis": "towards a neighbouring Pu", "isotope": "17O", "quadrupole_coupling_size_MHz": 2.53, "highest_NQR_line_MHz": 0.759}, "F": {"Vzz_1e21_V_per_m2": -4.23, "asymmetry": 0.99}}}, "structure": {"cell": {"a": 11.016, "b": 6.718, "c": 4.926, "beta": 90.91}, "sites": [["Cs", "4i", 0.3395, 0, 0.7018], ["Pu", "2a", 0, 0, 0], ["O", "4i", 0.1255, 0, 0.2277], ["F", "8j", 0.0927, 0.2424, 0.7831]], "relaxed_in": "r²SCAN+U (U = 1 eV on Pu)", "starting_structure": "a calculated one, made by putting other elements into a structure from the Materials Project or the Crystallography Open Database and relaxing it with the learned potential PET-OMat"}, "ground_state": {"method": "r²SCAN+U", "program": "dft", "energy_above_hull_meV_per_atom": 0, "magnetic_order": "ferromagnetic", "kind_of_order_is_decided_in_this_method": false}, "notes_on_the_results": {"notes": ["In 10²¹ V/m², Vzz comes out as +138 (asymmetry 0.28) at Pu. That isn't given as a value, since the f shell may be partly filled, and this calculation can't be relied on for which of its orbitals are filled.", "By Löwdin's projections, O's p orbital along the axis of Vzz holds 1.42 electrons, and the two across it 1.51 each on average. These counts move charge from anions to cations, so they compare only between sites with like neighbours, and to about 0.03 electron. In our tests an imbalance of under 0.2 electron followed the gradient poorly.", "Where the asymmetry is near 1, Vzz's sign and axis say little.", "The remaining notes are on the crystal's structure and ground state.", "The ground state's moments on plutonium are the spins alone, without the orbital moments that spin–orbit coupling brings. The real moments on plutonium, and their order, may be quite different, or they may vanish.", "The magnetic order is undecided, since the lowest states are too close to rank with confidence.", "The electrons with a U may settle in several states, and this is the lowest that a search found in this cell."]}, "run_times": {"this_property": ["r²SCAN+U single point with electric field gradients (9 atoms, 192 k-points, spin-polarised): 25 s on 16 vCPUs (Intel Xeon).", "r²SCAN+U single point (9 atoms, 192 k-points, spin-polarised): 25 s on 16 vCPUs (Intel Xeon).", "Together these used 13 vCPU-minutes."]}}